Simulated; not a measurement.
{"material": "amorphous SiO₂/largely crystalline HfO₂ with an oxide layer of Al, at 10.9×10¹⁴ cations/cm²", "family": "thinner and thicker dipole layers between amorphous silica and largely crystalline hafnia", "design": {"dopant": "Al", "codopant": null, "share": 50, "cations": 12}, "added_cations_1e14_per_cm2": {"Al": 10.88}, "method": "Learned potentials made this structure. NEP89 quenched the two films, and PET-MAD relaxed them, and then, with every mass set to 25 u, melted the middle of the stack at 5000 K, held it at 3200 K for 4.5 ps, cooled it to 1400 K in 9 ps and then to 100 K, and relaxed it. r²SCAN at 500 eV (PAW, Γ point, dipole correction) then relaxed it for up to 12 steps, towards 0.12 eV/Å. Atoms tagged 0 stayed where the potentials put them, and those tagged 2 moved as one body. The undoped stacks' and crystalline oxides' values were calculated beforehand in the DFT code, with the same PAW files. A threshold shift is the vacuum step of a blank, which is the same stack with a layer of HfO₂, less this stack's. The blank's layer has as many cations as this one. What HSE06 adds to the blank is taken from a blank with eight. No cell was tested for whether bonds still join the silica to the hafnia.", "check_against_measurements": "At this dose the method failed its check. With La, Al and Y, mean shifts from the blank were 0.37 V off, where predicting no shift gives 0.29, though the three came out in the measured order. From the stack with no layer, which wasn't the check's zero, they were 0.20 V off. The measured values were interpolated or scaled from other doses, and the other elements and quantities are unchecked at this one. Measured with Al alone, in other stacks: +40 mV for each 10¹⁴/cm² (Suarez-Segovia et al., IEEE Electron Device Letters), and +0.12 V for 0.56 nm of its oxide (Zheng et al., IEEE Transactions on Electron Devices, 2022).", "limits": "There is no silicon channel, gate metal or fixed charge, and the layer was put at the interface by hand. The potentials have no explicit long-range electrostatics. PET-MAD's energies favour large dipoles more than r²SCAN's do, so it probably exaggerates differences between layers. The slab's free faces can set its gap. The melt's height is fixed by an assumed volume for each oxide, which the added thickness mostly repeats.", "note": "This is one small glass. Its step scatters from glass to glass by 0.6 to 1.2 V, depending on the layer, so only the mean of many is a prediction. A state's shares are as the DFT code divides it among the atoms, and another division would give other shares.", "zero_of_the_shifts": "The blank only adds HfO₂ to HfO₂, which should shift nothing, yet its vacuum step lies 0.41 ± 0.05 V from that of the stack with no layer, for an unknown cause. So the zero of these shifts is unsure by about that much, and those from the blank were mostly more negative than the measured ones.", "threshold_shift_of_all_cells_V": {"mean": 0.295, "standard_error": 0.088, "cells": 125, "mean_from_the_stack_with_no_layer": 0.718}, "r2SCAN": {"vacuum_step_hafnia_less_silica_eV": -2.603, "slab_gap_eV": 3.847, "highest_filled_state_shares": {"O": 0.96, "Si": 0.03, "Hf": 0.0, "Al": 0.0}, "lowest_empty_state_shares": {"O": 0.39, "Si": 0.0, "Hf": 0.61, "Al": 0.0}, "threshold_shift_V": 1.366, "largest_force_left_eV_per_angstrom": 0.069, "dopants": {"Al": {"effective_coordination_number": 4.07, "oxygen_bond_angstrom": 1.779, "share_of_its_oxygens_on_Si": 0.29, "share_of_its_oxygens_on_Hf": 0.71}}, "Si_O_Si_bridges": 43, "oxygens_on_one_Si": 10, "O_O_bonds": 0}, "structure_from_the_learned_potentials": {"cell_angstrom": [10.5, 10.5, 30.0], "elements": "O Si O O Si Si O O O O O Si O Si O Si O O Si O O O O Si Si O Si O Si O Si O O O Si Si O O Si O O O Si O Si O Si Si Si O O O Si Si O O O Si O O O O O O O Si O O O O O O O O O Hf Hf O O O O O O O O Hf O O O O O O O Hf O O O O O O Hf Hf O O O O Hf O Hf Hf O O O Hf Hf O O O O Hf O O O Hf O Hf O O O Hf Hf Hf O Hf O Hf O Hf Hf Hf Hf O O Hf O Al Al O Al Al Al Al O O Al Al O O O O O O O O O O Al Al O Al Al O O O", "tags": "100000110010011000101101101111001010101110010001001100001110001000001010212211122222122112221212211112211111122111121221112122222222221111221111111111111111111111111111111111", "positions_angstrom": [[8.365, 9.464, 9.913], [5.124, 1.172, 6.498], [5.323, 3.706, 8.836], [8.865, 1.651, 6.201], [7.66, 2.62, 6.72], [10.136, 1.412, 7.171], [7.533, 1.318, 12.671], [3.682, 0.617, 10.553], [8.237, 4.099, 6.468], [4.528, 6.225, 8.842], [3.196, 7.495, 13.978], [8.641, 9.618, 8.328], [7.549, 8.554, 5.476], [3.428, 1.281, 12.026], [2.975, 2.829, 12.041], [0.167, 6.698, 8.862], [8.772, 8.165, 7.626], [3.753, 8.69, 9.303], [2.877, 9.995, 9.692], [9.89, 0.076, 8.05], [2.019, 5.308, 12.261], [4.808, 1.047, 12.835], [0.75, 8.021, 8.066], [9.658, 6.809, 11.911], [0.875, 0.051, 11.628], [2.434, 0.303, 8.362], [7.333, 8.651, 10.892], [8.276, 7.679, 11.814], [2.212, 4.061, 11.295], [3.256, 4.42, 10.153], [5.025, 7.752, 8.887], [9.002, 6.321, 5.658], [6.3, 1.962, 10.571], [10.246, 2.674, 8.2], [7.509, 2.507, 11.542], [6.013, 2.256, 9.033], [10.238, 10.054, 12.638], [3.163, 4.462, 7.439], [10.295, 2.561, 9.94], [9.403, 5.539, 12.864], [6.46, 9.588, 11.875], [3.552, 1.296, 6.118], [1.809, 5.321, 7.137], [0.362, 7.54, 12.841], [9.44, 5.14, 6.686], [1.423, 5.681, 8.69], [2.34, 0.419, 6.752], [3.844, 8.009, 15.353], [8.935, 7.883, 6.018], [7.305, 10.165, 7.604], [0.336, 1.159, 10.554], [7.11, 3.821, 12.36], [4.047, 4.688, 8.831], [1.264, 8.144, 6.517], [5.156, 1.198, 8.136], [0.493, 4.634, 6.416], [6.254, 7.876, 9.956], [6.262, 0.316, 12.934], [8.832, 2.75, 10.635], [9.471, 5.82, 8.164], [0.996, 1.225, 6.346], [10.416, 8.448, 5.613], [10.397, 5.741, 18.542], [2.024, 6.709, 6.27], [6.22, 2.295, 6.008], [6.49, 9.203, 6.555], [7.465, 2.416, 8.324], [5.609, 8.139, 7.411], [10.264, 6.819, 10.411], [2.268, 9.375, 6.23], [0.804, 3.662, 10.556], [5.518, 10.246, 5.821], [4.419, 4.981, 24.473], [3.051, 4.832, 20.372], [6.903, 10.23, 22.706], [8.378, 3.231, 24.093], [9.906, 6.745, 20.345], [3.31, 1.685, 20.0], [2.021, 0.268, 18.099], [1.653, 3.227, 22.707], [4.421, 8.479, 24.47], [6.9, 3.232, 22.71], [9.625, 3.239, 22.505], [4.421, 1.48, 24.47], [4.846, 10.332, 18.22], [5.788, 4.981, 23.0], [4.378, 10.232, 22.513], [0.999, 5.778, 14.819], [0.494, 8.213, 17.844], [1.653, 6.727, 22.709], [1.979, 1.475, 24.52], [9.673, 1.482, 24.459], [4.673, 6.609, 18.83], [0.54, 4.978, 22.992], [6.929, 10.183, 19.675], [7.233, 8.482, 24.521], [1.978, 4.975, 24.522], [8.322, 5.188, 19.863], [3.139, 9.009, 20.172], [1.665, 6.944, 19.867], [9.455, 3.423, 20.038], [0.543, 8.476, 22.99], [4.374, 6.733, 22.515], [3.632, 9.517, 15.8], [5.61, 1.573, 20.938], [0.284, 4.926, 20.904], [5.341, 2.895, 16.739], [4.978, 4.992, 16.323], [6.647, 6.516, 19.719], [0.543, 1.477, 22.989], [7.234, 1.48, 24.52], [8.869, 3.531, 17.858], [6.876, 1.565, 17.314], [8.864, 10.235, 20.403], [8.507, 2.35, 16.239], [1.979, 8.478, 24.521], [8.69, 1.714, 20.419], [6.902, 6.73, 22.711], [1.656, 10.228, 22.704], [3.609, 6.937, 20.53], [8.636, 8.68, 14.781], [5.494, 8.207, 20.803], [9.672, 4.983, 24.466], [4.477, 3.288, 20.378], [9.673, 8.479, 24.461], [8.379, 6.729, 24.094], [4.373, 3.236, 22.515], [9.626, 6.731, 22.505], [7.231, 4.98, 24.523], [3.124, 3.226, 24.099], [8.379, 10.229, 24.091], [5.79, 1.48, 22.999], [9.629, 10.231, 22.505], [3.125, 10.226, 24.096], [0.02, 8.621, 20.888], [1.012, 6.591, 16.73], [2.224, 5.153, 17.756], [4.859, 10.277, 20.296], [3.125, 6.726, 24.099], [5.791, 8.481, 22.998], [1.282, 9.256, 19.395], [5.696, 5.128, 20.882], [8.201, 7.778, 20.047], [9.594, 9.378, 16.672], [9.596, 0.746, 16.091], [7.479, 4.077, 14.008], [3.868, 5.718, 17.5], [1.613, 9.488, 10.597], [1.702, 1.573, 19.344], [6.34, 6.092, 16.023], [3.491, 0.195, 17.052], [9.731, 5.334, 14.605], [9.55, 5.991, 16.276], [0.858, 3.132, 19.258], [1.507, 4.937, 19.417], [10.192, 8.85, 13.883], [2.102, 0.536, 12.604], [9.585, 10.042, 18.626], [3.833, 1.789, 16.459], [7.171, 6.115, 17.663], [6.318, 10.27, 14.435], [7.383, 5.65, 14.743], [7.434, 9.291, 16.924], [6.76, 3.001, 15.249], [5.572, 7.682, 15.487], [3.15, 7.071, 16.527], [6.952, 8.924, 15.239], [6.621, 10.451, 17.968], [5.062, 3.64, 18.542], [1.826, 6.534, 13.428], [8.809, 5.327, 17.768], [0.711, 0.574, 20.399], [0.538, 8.558, 15.427], [9.141, 3.645, 14.765]]}, "structure_after_r2SCAN": {"cell_angstrom": [10.5, 10.5, 30.0], "elements": "O Si O O Si Si O O O O O Si O Si O Si O O Si O O O O Si Si O Si O Si O Si O O O Si Si O O Si O O O Si O Si O Si Si Si O O O Si Si O O O Si O O O O O O O Si O O O O O O O O O Hf Hf O O O O O O O O Hf O O O O O O O Hf O O O O O O Hf Hf O O O O Hf O Hf Hf O O O Hf Hf O O O O Hf O O O Hf O Hf O O O Hf Hf Hf O Hf O Hf O Hf Hf Hf Hf O O Hf O Al Al O Al Al Al Al O O Al Al O O O O O O O O O O Al Al O Al Al O O O", "tags": "100000110010011000101101101111001010101110010001001100001110001000001010212211122222122112221212211112211111122111121221112122222222221111221111111111111111111111111111111111", "positions_angstrom": [[8.35, 9.492, 9.916], [5.124, 1.172, 6.498], [5.323, 3.706, 8.836], [8.865, 1.651, 6.201], [7.66, 2.62, 6.72], [10.136, 1.412, 7.171], [7.486, 1.422, 12.7], [3.634, 0.63, 10.559], [8.237, 4.099, 6.468], [4.528, 6.225, 8.842], [3.088, 7.618, 13.794], [8.641, 9.618, 8.328], [7.549, 8.554, 5.476], [3.353, 1.309, 12.015], [2.846, 2.843, 12.061], [0.167, 6.698, 8.862], [8.772, 8.165, 7.626], [3.753, 8.69, 9.303], [2.864, 9.987, 9.685], [9.89, 0.076, 8.05], [1.979, 5.368, 12.154], [4.758, 1.158, 12.793], [0.75, 8.021, 8.066], [9.574, 6.836, 11.843], [0.858, 0.056, 11.591], [2.434, 0.303, 8.362], [7.292, 8.711, 10.883], [8.211, 7.719, 11.806], [2.161, 4.076, 11.248], [3.258, 4.358, 10.14], [5.025, 7.752, 8.887], [9.002, 6.321, 5.658], [6.302, 1.906, 10.554], [10.246, 2.674, 8.2], [7.491, 2.536, 11.492], [6.013, 2.256, 9.033], [10.173, 10.088, 12.557], [3.163, 4.462, 7.439], [10.291, 2.564, 9.914], [9.341, 5.513, 12.719], [6.441, 9.674, 11.866], [3.552, 1.296, 6.118], [1.809, 5.321, 7.137], [0.251, 7.558, 12.8], [9.44, 5.14, 6.686], [1.423, 5.681, 8.69], [2.34, 0.419, 6.752], [3.657, 8.168, 15.183], [8.935, 7.883, 6.018], [7.305, 10.165, 7.604], [0.395, 1.188, 10.518], [7.042, 3.906, 12.164], [4.047, 4.688, 8.831], [1.264, 8.144, 6.517], [5.156, 1.198, 8.136], [0.493, 4.634, 6.416], [6.226, 7.904, 9.975], [6.203, 0.421, 12.894], [8.837, 2.706, 10.622], [9.471, 5.82, 8.164], [0.996, 1.225, 6.346], [10.416, 8.448, 5.613], [10.162, 5.789, 18.262], [2.024, 6.709, 6.27], [6.22, 2.295, 6.008], [6.49, 9.203, 6.555], [7.465, 2.416, 8.324], [5.609, 8.139, 7.411], [10.219, 6.876, 10.379], [2.268, 9.375, 6.23], [0.75, 3.709, 10.524], [5.518, 10.246, 5.821], [4.179, 5.061, 24.195], [2.837, 4.902, 20.103], [6.664, 10.31, 22.427], [8.139, 3.31, 23.814], [9.695, 6.855, 20.028], [3.084, 1.812, 19.673], [1.754, 0.368, 17.839], [1.414, 3.307, 22.428], [4.182, 8.559, 24.191], [6.661, 3.311, 22.432], [9.386, 3.319, 22.227], [4.182, 1.56, 24.192], [4.591, 10.43, 17.957], [5.549, 5.061, 22.722], [4.139, 10.312, 22.234], [0.996, 5.793, 14.681], [0.126, 8.256, 17.766], [1.414, 6.807, 22.43], [1.739, 1.555, 24.242], [9.434, 1.562, 24.18], [4.469, 6.691, 18.564], [0.3, 5.058, 22.713], [6.677, 10.287, 19.411], [6.993, 8.562, 24.243], [1.738, 5.055, 24.243], [8.093, 5.29, 19.62], [2.91, 9.08, 19.919], [1.454, 6.994, 19.592], [9.21, 3.522, 19.745], [0.304, 8.556, 22.711], [4.135, 6.812, 22.236], [3.404, 9.682, 15.554], [5.366, 1.65, 20.669], [0.052, 5.02, 20.628], [5.101, 3.024, 16.455], [4.703, 5.111, 16.073], [6.445, 6.596, 19.442], [0.304, 1.556, 22.71], [6.994, 1.559, 24.242], [8.627, 3.609, 17.596], [6.614, 1.654, 17.034], [8.587, 10.339, 20.161], [8.259, 2.417, 15.99], [1.739, 8.558, 24.242], [8.446, 1.817, 20.157], [6.663, 6.81, 22.432], [1.416, 10.308, 22.425], [3.394, 7.002, 20.258], [8.481, 8.753, 14.641], [5.272, 8.291, 20.537], [9.432, 5.063, 24.188], [4.273, 3.374, 20.088], [9.434, 8.559, 24.183], [8.14, 6.808, 23.815], [4.134, 3.316, 22.237], [9.387, 6.811, 22.226], [6.992, 5.06, 24.245], [2.884, 3.306, 23.821], [8.14, 10.309, 23.812], [5.551, 1.56, 22.72], [9.39, 10.311, 22.226], [2.886, 10.306, 23.818], [-0.194, 8.715, 20.637], [0.793, 6.724, 16.549], [2.013, 5.248, 17.519], [4.625, 10.353, 20.024], [2.886, 6.806, 23.821], [5.552, 8.561, 22.72], [1.052, 9.392, 19.179], [5.465, 5.227, 20.615], [7.98, 7.89, 19.764], [9.374, 9.494, 16.522], [9.374, 0.837, 15.874], [7.329, 4.272, 13.804], [3.621, 5.85, 17.242], [1.596, 9.473, 10.587], [1.462, 1.692, 19.078], [6.075, 6.185, 15.782], [3.239, 0.35, 16.805], [9.808, 5.264, 14.392], [9.402, 6.023, 15.964], [0.618, 3.236, 18.98], [1.285, 5.016, 19.165], [10.047, 8.885, 13.781], [2.064, 0.516, 12.609], [9.398, 10.227, 18.433], [3.558, 1.952, 16.242], [6.98, 6.188, 17.383], [6.208, 10.387, 14.401], [7.054, 5.83, 14.462], [7.252, 9.354, 16.78], [6.556, 3.179, 15.018], [5.354, 7.823, 15.362], [2.92, 7.255, 16.358], [6.798, 8.968, 15.093], [6.362, 10.557, 17.704], [4.941, 3.717, 18.286], [1.768, 6.604, 13.288], [8.604, 5.394, 17.435], [0.527, 0.714, 20.195], [0.369, 8.599, 15.345], [8.96, 3.725, 14.579]]}, "run_times": ["melt and quench of 2 cells with the learned potential PET-MAD, 64 runs (174 atoms): 3,056 to 6,190 s each on 4 vCPUs (AMD EPYC).", "r²SCAN relaxation, 128 runs (174 atoms): 103 to 1,002 s each on 16 vCPUs (AMD EPYC, Intel Xeon).", "HSE06 single point, 4 runs (174 atoms): 357 to 930 s each on 16 vCPUs (AMD EPYC, Intel Xeon)."]}